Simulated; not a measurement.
{"series": "TiCpCl2* + AlH(CH3)2Cl* → Ti(CH3)CpCl2* + AlH(CH3)Cl* (Cp is cyclopentadienyl, C5H5), on the clean faces of conductors", "what_changes": "the face", "about": "These values are gathered from the members' own records, and the series may have further members that aren't given here. A pair of members is compared in the methods that have both. The methods disagree on it if two put it in opposite orders, each by more than any stated margin, and it's otherwise too close to tell if one is within that margin. Signs are counted likewise. A percentage is null where the mean size is within the margin. Agreement between methods doesn't show that they're right.", "quantities": [{"quantity": "the reaction's energy, in eV", "methods_and_checks": ["Plane-wave PAW DFT. rev-vdW-DF2 made the structures and vibrations, from starts that learned potentials proposed, and r²SCAN+rVV10, optB88-vdW and RPBE are single points on those structures. optB88-vdW is close kin to rev-vdW-DF2, so their agreement shows little, and RPBE has no dispersion, so it binds large fragments too weakly. A star marks what is adsorbed. Each fragment is alone in its cell on a clean face, where a film that grows is crowded and rough. Energies are electronic, with no zero-point energy unless they say so. Against 9 binding energies of H, O and small molecules on Ru, Rh and Ir, derived from measurements, the mean absolute error was 0.33 eV (29% of the mean size) in rev-vdW-DF2, 0.49 (43%) in r²SCAN+rVV10, 0.33 (29%) in optB88-vdW and 0.29 (25%) in RPBE. In rev-vdW-DF2, all of them were too strong. RPBE's error is mostly that of NH₃ and two alkanes, which it binds too weakly or not at all. In rev-vdW-DF2, 7 differences between them of over 0.2 eV (0.61 on average) were 25% off, and 100% had the right sign. So rev-vdW-DF2 missed our pass mark (0.2 eV and 25%, with differences under 50% off and 85% right in sign). Trends between faces are barely tested. No measured case had a halogen, a precursor or a large ligand, or was on Mo or a compound. In all 26 whole reactions that were checked against tabulated enthalpies (of metal halides, carbonyls and RuO₄), all four methods put the way from the gaseous precursor to the film too far uphill, by a mean 1.6 to 1.9 eV a molecule (47% to 57% of the mean size). Their spread doesn't show this error, and how it's shared among the steps is unknown."], "members": [{"member": "Al₃Ti(110)", "note": "TiCpCl2* has a moment in r²SCAN+rVV10 that differs from rev-vdW-DF2's by over 2 μB, so that energy may include the slab's own magnetism.", "rev-vdW-DF2": 0.58, "r²SCAN+rVV10": 0.83, "optB88-vdW": 0.56, "RPBE": 0.74}, {"member": "γ-TiAl(110)", "note": "TiCpCl2* has a moment, but r²SCAN+rVV10 would make the whole slab a magnet. So that method ran without spin, and its energy includes rev-vdW-DF2's change with spin, of -0.02 eV. TiCpCl2* has a moment in RPBE that differs from rev-vdW-DF2's by over 2 μB, so that energy may include the slab's own magnetism. AlH(CH3)2Cl* is 0.19 eV higher in rev-vdW-DF2 in the lowest pose found with no bond past the usual limit.", "rev-vdW-DF2": 0.59, "r²SCAN+rVV10": 0.69, "optB88-vdW": 0.5, "RPBE": 0.65}]}, {"quantity": "the barrier, as the rise from the reactants to the highest of them, the top and the products, in eV"}]}